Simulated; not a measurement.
{"formula": "SrLaTi2O6", "space_group": "Pc", "property": "relaxed structure and formation energy", "method": {"name": "r²SCAN+U (U = 1.4 eV on Ti)", "program": "dft", "known_error": "On oxides and halides with a U in our tests, it missed measured formation enthalpies by 0.03 eV per atom and volumes by 1% on average. Its competing phases and elements may have used any of our builds. Put on one zero, their energies agreed within 0.13 meV per atom in nine of ten, but about one magnetic run in fifty ended in another state."}, "notes": ["A learned potential took the relaxation's first steps, and DFT finished it. No distortion of lower symmetry was looked for, except any that an order of spins or orbitals brings, so the crystal may be unstable against one.", "The hull is built from a list of measured and predicted phases of these elements, in the same method. Most of those were relaxed by a learned potential and then loosely by DFT, which in a few left the potential's cell as it was.", "The energies of the metals with a U, and of O₂, F₂ and Cl₂, each have a shift that is fitted to measured formation enthalpies.", "A label such as Ti1 counts that element's sites, in the structure's order.", "The formation energy is relative to fcc Sr (ferromagnetic in r²SCAN, unlike the real metal; the moments lower that metal by about 8 meV per Sr atom), double hcp La, Ti's fitted energy and O₂'s fitted energy.", "In our tests on six oxides and oxyhalides of Ti or V with one d electron, the gap in r²SCAN with a U was 0.1 to 0.7 eV too narrow in three, but about 0.8 too wide in the three whose measured gaps are only 0.1 to 0.2 eV.", "r²SCAN+U can choose the wrong magnetic order, or give one to a crystal that really has none.", "A U can give moments to a compound with one d electron that really has none, as it does the metal SrVO₃, and VO₂, whose ions really pair.", "With a U, an order of the d orbitals can distort a crystal far more than it really does."], "caution": "Some of these results are doubtful; see the notes after them.", "values": {"formation_energy_eV_per_atom": -3.52, "energy_above_hull_meV_per_atom": 4, "band_gap_eV": 0.19, "gap_is_direct": false, "least_direct_gap_eV": 0.66, "density_g_per_cm3": 5.68, "volume_Å3_per_atom": 12.23, "magnetic_order": "ferromagnetic", "kind_of_order_is_decided_in_this_method": true, "net_moment_μB_per_formula_unit": 1.0, "dimensions_of_bonding": 3, "is_polar": true, "nearest_neighbours_Å": {"Ti–O": 1.95, "La–O": 2.45, "Sr–O": 2.51}, "neighbours": {"Sr": "12 O at 2.51 to 3.16 Å [distorted SrO₁₂ cuboctahedron]", "La": "9 O at 2.45 to 3.01 Å [1 more O at 3.14 Å]", "Ti1": "6 O at 1.95 to 2.00 Å [TiO₆ octahedron]", "Ti2": "6 O at 1.99 to 2.05 Å [TiO₆ octahedron, angles 86 to 92°]", "O1": "2 Ti at 1.99 and 2.00 Å (163° apart), 2 Sr at 2.55 and 3.14 Å and 2 La at 2.68 and 2.79 Å", "O2 and O4": "2 Ti at 1.95 to 2.05 Å (158° apart), 1 La at 2.48 to 2.49 Å and 2 Sr at 2.73 to 2.79 Å", "O3": "2 Ti at 1.96 and 2.03 Å (163° apart), 1 Sr at 2.55 Å and 2 La at 2.67 and 2.77 Å", "O5": "2 Ti at 1.96 and 2.03 Å (162° apart), 2 Sr at 2.51 and 3.07 Å and 2 La at 2.58 and 3.01 Å", "O6": "2 Ti at 1.98 and 2.05 Å (159° apart), 1 La at 2.45 Å and 2 Sr at 2.64 and 2.96 Å"}, "shortest_distances_of_other_pairs_Å": {"La–Ti": 3.28, "Sr–Ti": 3.3, "Sr–La": 3.88, "Ti–Ti": 3.92}, "lowest_mixture_of_other_formulas": [{"formula": "Sr2LaTi3O9", "space_group": "P1", "share_of_atoms": 0.75, "formation_energy_eV_per_atom": -3.506, "structure_is_by_analogy": true}, {"formula": "LaTiO3", "space_group": "Pnma", "share_of_atoms": 0.25, "formation_energy_eV_per_atom": -3.576, "structure_is_from": "the Materials Project"}], "energy_above_that_mixture_meV_per_atom": 4}, "structure": {"cell": {"a": 5.573, "b": 5.553, "c": 9.635, "beta": 124.87}, "sites": [["Sr", "2a", 0, 0.2283, 0], ["La", "2a", 0.4927, 0.2788, 0.4989], ["Ti", "2a", 0.2474, 0.248, 0.7501], ["Ti", "2a", 0.7456, 0.2495, 0.2488], ["O", "2a", 0.0036, 0.4763, 0.7789], ["O", "2a", 0.0721, 0.0292, 0.2838], ["O", "2a", 0.4387, 0.4817, 0.2201], ["O", "2a", 0.4959, 0.0314, 0.7149], ["O", "2a", 0.5446, 0.26, 0.9942], ["O", "2a", 0.9354, 0.2428, 0.5045]], "relaxed_in": "r²SCAN+U (U = 1.4 eV on Ti)", "before_relaxation": {"source": "a guess, made by putting other elements into another crystal's structure, and relaxing or resizing it with learned potentials", "space_group": "Pmn2_1", "cell": {"a": 7.824, "b": 5.542, "c": 5.569}, "sites": [["Sr", "2a", 0, 0.2393, 0], ["La", "2a", 0, 0.7335, 0.4927], ["Ti", "4b", 0.2496, 0.2494, 0.4987], ["O", "2a", 0, 0.2569, 0.5432], ["O", "2a", 0, 0.7536, 0.9402], ["O", "4b", 0.2214, 0.981, 0.268], ["O", "4b", 0.2247, 0.4889, 0.238]]}}, "notes_on_the_results": {"notes": ["The crystal's relaxation began in space group Pmn2_1 with 20 atoms in the primitive cell, and didn't keep that symmetry.", "Through its 12 O, Sr shares faces with 5 La and 8 Ti, an edge with 1 La, and corners with 12 Sr. Through its 9 O, La shares faces with 5 Sr and 2 Ti, edges with 1 Sr and 6 Ti, and corners with 6 La. Through its 6 O, each Ti shares faces with 4 Sr and 1 La, edges with 3 La, and corners with 6 Ti (Ti–O–Ti 158 to 163°).", "No other structure of this formula was found to lie lower.", "Occupations of the d shells' natural orbitals, out of 1 for each spin, with U = 1.4 eV on Ti: Ti1, majority 0.29, 0.28, 0.26, 0.24, 0.16 and minority 0.28, 0.27, 0.16, 0.15 × 2; Ti2, majority 0.82, 0.25, 0.22, 0.15, 0.13 and minority 0.23, 0.21, 0.12, 0.11, 0.09.", "The electrons with a U may settle in several states, and this is the lowest that a search found in this cell. The orbitals with a U have less symmetry than the starting structure, and the atoms were free to follow.", "The band gap is indirect, from the zone-boundary point k = (0.5, 0, 0) to Γ. Both edges of the gap belong to the majority spin. The least direct gap within one spin lies at a point near k = (0.1, 0.01, 0.15). Here k is in the reciprocal axes of the conventional cell."]}, "run_times": {"relaxation_and_ground_state": ["The learned potential PET-MAD, first guess at the structure, which DFT may not use (20 atoms): 13 s on 4 vCPUs (AMD EPYC).", "r²SCAN+U single point, 8 runs (20 atoms): from 15 s (120 k-points, light settings) to 84 s (24 k-points, spin-polarised, light settings) on 4 vCPUs (AMD EPYC), summing to 4.2 min.", "r²SCAN+U single point, 32 runs: from 14 s (20 atoms, 72 k-points, spin-polarised, light settings) to 2.4 min (20 atoms, 392 k-points, spin-polarised) on 16 vCPUs, summing to 23 min.", "r²SCAN+U search for the lowest filling of the orbitals, 3 runs (20 atoms, spin-polarised, light settings): from 32 s (12 k-points) to 8.3 min (18 k-points) on 4 vCPUs (AMD EPYC), summing to 10 min.", "r²SCAN+U relaxation, 7 runs: from 19 s (20 atoms, 72 k-points, 7 steps) to 9.2 min (20 atoms, 392 k-points, spin-polarised, 14 steps) on 16 vCPUs (AMD EPYC), summing to 22 min.", "r²SCAN+U single point, 5 runs (spin-polarised): from 3.9 min (20 atoms, 150 k-points) to 20 min (40 atoms, 60 k-points, light settings) on 16 vCPUs (AMD EPYC), summing to 55 min.", "r²SCAN+U single point (40 atoms, 90 k-points, spin-polarised): 12 min on 32 vCPUs (AMD EPYC).", "r²SCAN+U single point, with its SCF unconverged (40 atoms, 90 k-points, spin-polarised): 16 min on 16 vCPUs (AMD EPYC).", "r²SCAN+U single point with band energies, 2 runs (20 atoms, 392 k-points, spin-polarised): 64 s (bands at 67 k-points) and 1.7 min (bands at 165 k-points) on 16 vCPUs (AMD EPYC).", "Together these used 39 vCPU-hours."]}}